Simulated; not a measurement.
{"formula": "Al2MoO6", "space_group": "P4_2/mnm", "property": "point defect", "of": {"defect": "Ni on Mo's site"}, "method": {"name": "DD-RSH-CAM supercell at one k-point, with the atoms held where r²SCAN left them after a search in PBEsol, and corrected for its size", "program": "VASP 6.6.1, with our DFT code for the band gap and the permittivities, and pydefect 0.10.1 for the correction", "known_error": "Only four levels of V to Ni in semiconductors were checked, which were 0.5 eV from measured ones on average and up to 1.2."}, "notes": ["VASP then ran DD-RSH-CAM on four of the defect's structures and on the perfect cell, with the atoms held. Those are the states that were stable in r²SCAN or might become so, with any other spin that lay lowest in PBEsol but that neither of the two could hold, and the hybrid hasn't tested any other charge. The valence-band top is the perfect cell's highest level, moved by r²SCAN's step from its k-point to the true top, and the gap of 3.0 eV is DD-RSH-CAM's by our DFT code. DD-RSH-CAM's share of exact exchange falls from 100% at short range to 19% at long range, which is the inverse of the crystal's electronic permittivity, and is half way between at 0.3 Å. Where a band edge is made of d levels whose shell isn't full, DD-RSH-CAM's gap can be far too wide: by 1 to 3 eV in the monoxides from MnO to NiO (Liu et al., 2020, J. Phys.: Condens. Matter 32, 015502). In our tests it is 0.7 eV too wide in TiO₂, whose shell is empty, and in LiCoO₂, whose cobalt has no moment, it is 6.5 eV where HSE06 gives 4.2.", "Only the nearest neighbours are listed, so longer bonds may be left out.", "The remaining notes are on the crystal's structure and ground state.", "The gap in r²SCAN is typically 20 to 30% too narrow, by our tests."], "caution": "Some of these results are doubtful; see the notes after them.", "values": {"host_band_gap_eV": 3.05, "stable_charges": [0, -1, -2], "further_charges_may_be_stable": true, "transition_levels": [{"charges": "0/-1", "above_valence_band_eV": 0.83, "below_conduction_band_eV": 2.22}, {"charges": "-1/-2", "above_valence_band_eV": 1.84, "below_conduction_band_eV": 1.21}]}, "structure": {"cell": {"a": 4.487, "c": 8.572}, "sites": [["Al", "4e", 0, 0, 0.336], ["Mo", "2a", 0, 0, 0], ["O", "4f", 0.305, 0.305, 0], ["O", "8j", 0.3019, 0.3019, 0.3338]], "relaxed_in": "r²SCAN", "starting_structure": "a calculated one from the Alexandria database"}, "ground_state": {"method": "r²SCAN", "program": "our DFT code", "energy_above_hull_meV_per_atom": 60, "magnetic_order": "none"}, "notes_on_the_results": {"notes": ["Charges from 0 to −4 were calculated, in a supercell of 90 atoms whose images lie 9.7 Å apart. There, at one mean-value k-point, away from Γ, VASP relaxed 20 defect structures with PBEsol, and then, with r²SCAN, the best at each charge that the defect held. A relaxation stops, often at its first step in the second functional, once it is predicted to gain under 4 meV more in the first or 8 meV in the second, and that gain is counted. One that runs out of steps may have up to 50 meV left. The size correction (after Kumagai and Oba) uses a static permittivity of 25.", "As the Fermi level rises through the gap, the defect's charge goes from 0 to −1, then −2. (0/−1) lies 0.83 eV above the valence-band top and 2.22 eV below the conduction-band bottom. (−1/−2) lies 1.84 eV above the valence-band top and 1.21 eV below the conduction-band bottom. No positive state was found to be stable in the gap.", "Counting from the valence-band top, the study from r²SCAN's energies, in HSE06's gap of 2.2 eV, has (0/−1) at 0.67 eV; (−1/−2) at 1.15 eV. That puts (0/−1) 1.54 eV and (−1/−2) 1.06 eV below HSE06's conduction-band bottom. Not all of that study's levels are settled.", "At a charge of −2, it has 6 O at 1.90 Å, where Mo had 6 O at 1.90 to 1.94 Å. At a charge of −1, with one unpaired electron and 59% of the atoms' spin on one Ni and one O, it has 6 O at 1.85 to 1.89 Å, where Mo had 6 O at 1.90 to 1.94 Å. At a charge of 0, with two unpaired electrons and 64% of the atoms' spin on one Ni and two O, it has 6 O at 1.88 Å, where Mo had 6 O at 1.90 to 1.94 Å.", "At a charge of 0, DD-RSH-CAM leaves a force of 2.0 eV/Å, net of any in the perfect cell, on an atom, so that state might gain up to some tenths of an eV by relaxing.", "Where Ni has a partly filled d or f shell, its levels are less sure, since its structures and spins come from semilocal functionals, and a hybrid too can misplace such a shell. No run was made at a positive charge, since the search stops where PBEsol shows no level of the defect's own for more holes, so such a state isn't ruled out."]}, "run_times": {"this_property": ["Our DFT code, r²SCAN DFPT permittivity and Born charges with their ground state (18 atoms, 128 k-points, further k-points of its own for the field's response): 22 s on 16 vCPUs (AMD EPYC).", "Our DFT code, RPA@r²SCAN dielectric matrix at one q-point with its ground state (18 atoms, 4 k-points, 720 empty bands, 150 eV screening cutoff): 11 s on 16 vCPUs (AMD EPYC).", "Our DFT code, DD-RSH-CAM single point (18 atoms, 108 k-points): 41 s on 16 vCPUs (AMD EPYC).", "Our DFT code, r²SCAN single point (18 atoms, 75 k-points): 9 s on 4 vCPUs (AMD EPYC).", "Our DFT code, HSE06 single point (18 atoms, 108 k-points): 31 s on 16 vCPUs (AMD EPYC).", "Our DFT code, r²SCAN single point with band energies (18 atoms, 128 k-points, bands at 4 k-points): 13 s on 4 vCPUs (Intel Xeon Platinum 8375C).", "Our DFT code, r²SCAN DFPT Γ-point phonons, permittivity and Born charges with their ground state (18 atoms, 128 k-points, further k-points of its own for the field's response): 5 s on one H100 GPU.", "pydefect, finite-size charge corrections, 28 runs: 2 to 5 s each on 4 vCPUs, summing to 80 s.", "Its runs, timed or not, include those on the perfect crystal, and the semilocal search for the defect's structures."]}}